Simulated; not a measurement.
{"formula": "LiTl2USe4", "space_group": "P2/m", "property": "magnetic ground state among collinear orders", "method": {"name": "r²SCAN+rVV10", "program": "dft", "known_error": "On compounds of Ce, Yb and the actinides in our tests, it told rightly whether a magnet has a net moment or is an antiferromagnet in 29 of 41, and gave moments to 30 of 43 that have no magnetic order. Its competing phases and elements may have used any of our builds. Put on one zero, their energies agreed within 0.13 meV per atom in nine of ten, but about one magnetic run in fifty ended in another state."}, "notes": ["The moments are spins alone, and a site's is that within a sphere whose radius is about 0.4 of its atom's shortest bond.", "A label such as Se2 counts that element's sites, in the structure's order.", "The values with spin–orbit coupling rest on a further run, with no atom moved and the spins started along c. All the others leave it out. A small change in an actinide's spin doesn't show that the coupling matters little.", "A partly filled 5f shell has several states in r²SCAN, and a calculation can end in one that is up to 0.1 eV per atom above the lowest, with another gap and another ranking of the magnetic orders.", "The moments on uranium are the spins alone, without the orbital moment, which opposes the spin and is usually as large or larger. The real moments on uranium, and their order, may be quite different, or they may vanish.", "r²SCAN puts the filled 5f levels of uranium too high and the empty ones too low, so the real gap may be much wider than r²SCAN's.", "With spin–orbit coupling a gap in r²SCAN+rVV10 is usually too narrow, so it needn't be nearer the real one than the gap without."], "caution": "Some of these results are doubtful; see the notes after them.", "values": {"magnetic_order": "antiferromagnetic", "kind_of_order_is_decided_in_this_method": true, "net_moment_μB_per_formula_unit": 0.0, "site_moments_μB": {"U": [1.38, -1.38], "Se2": [0.08, -0.08]}, "with_spin_orbit": {"sizes_of_spin_moments_μB": {"U": 1.24}}, "without_it_on_the_same_k_points": {"sizes_of_spin_moments_μB": {"U": 1.38}}, "list_of_orders": [{"order": "spins opposed in all of the U–U pairs at 4.18 Å, none at 6.80 Å and all at 7.96 Å", "energy_meV_per_magnetic_atom": -20}, {"order": "the ground state's order (spins opposed in all of the U–U pairs at 4.18 Å, all at 6.80 Å and none at 7.96 Å)", "energy_meV_per_magnetic_atom": -20}, {"order": "spins opposed in all of the U–U pairs at 4.18 Å, none at 6.80 Å and none at 7.96 Å", "energy_meV_per_magnetic_atom": -15.3}, {"order": "spins opposed in all of the U–U pairs at 4.18 Å, all at 6.80 Å and all at 7.96 Å", "energy_meV_per_magnetic_atom": -11.6}, {"order": "parallel spins", "energy_meV_per_magnetic_atom": 0}]}, "structure": {"cell": {"a": 6.798, "b": 4.179, "c": 7.957, "beta": 106.91}, "sites": [["Li", "1a", 0, 0, 0], ["Tl", "1f", 0, 0.5, 0.5], ["Tl", "1g", 0.5, 0, 0.5], ["U", "1e", 0.5, 0.5, 0], ["Se", "2m", 0.2672, 0, 0.7998], ["Se", "2n", 0.2498, 0.5, 0.2028]], "relaxed_in": "r²SCAN+rVV10", "starting_structure": "a calculated one from the Alexandria database"}, "ground_state": {"method": "r²SCAN+rVV10", "program": "dft", "energy_above_hull_meV_per_atom": 16}, "notes_on_the_results": {"notes": ["By their coarse meshes of k-points, the list's energies can be several meV off.", "Spins are opposed in all of the U–U pairs at 4.18 Å. The spins form alternating (110) layers, 3.5 Å apart.", "This is the lowest state found from nine collinear starts. The list's distances and energies, per U, are from rougher runs with fewer k-points, on the structure relaxed from parallel spins. With the two compared states relaxed and with the full k-points, this state lies 19.3 meV per U below parallel spins. The order that is lowest in the list has no final run to set against this one, so the pattern of the opposed spins is in doubt. The list leaves out further states, from −9.0 up."]}}